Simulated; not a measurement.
{"fragment": "HBr", "formula": "HBr", "covered_by": "Br*, 10 in the cell, or 6.5 a nm²", "face": "NbSi₂(10-12)", "about": "Part of a network of reactions for the thermal atomic layer deposition of NbSi2 on itself. The slab was cut from the crystal at rev-vdW-DF2's lattice (a = 4.810, c = 6.607 Å), and is 7.6 Å thick, with its lowest 52% of atoms held and Si outermost. In rev-vdW-DF2 it had the lowest surface energy, by only 1 to 3%, of 24 endings of 6 low-index faces that aren't polar, each in its smallest cell, at chemical potentials midway between those of the film's equilibria with its two neighbouring solids. In rev-vdW-DF2's tests of this slab with Cl, CO and an adatom, a finer k-mesh than the energies' moved an energy of adsorption by up to 0.006 eV (0.5%), a wider cell (where the site was the same) by 0.01 eV (1.0%), and more held layers by 0.03 eV (2.5%), where the percentages are of those energies' mean size.", "method": "Plane-wave PAW DFT in our DFT code. rev-vdW-DF2 made the structures and vibrations, from starts that learned potentials proposed, and r²SCAN+rVV10, optB88-vdW and RPBE are single points on those structures. optB88-vdW is close kin to rev-vdW-DF2, so their agreement shows little. RPBE has no dispersion, so it binds large fragments too weakly, to the slab and to each other. A star marks what is adsorbed. Energies are electronic, with no zero-point energy unless they say so. PET-MAD ran with D3 dispersion. The slab is Nb27Si60, with its lowest 45 atoms held, in a cell of 1.53 nm² by 25 Å, with a dipole correction. Its k-mesh is 2×2 shifted for structures and 3×3 shifted for energies, which are extrapolated from a Gaussian smearing of 0.2 eV. Each energy had a search for lower electronic states. rev-vdW-DF2's also tested for a magnet, and the other methods have spin only where it found one. In a bond or a structure the slab's atoms are marked (s) and the layer's (l), and z is from the slab's highest atom under the layer alone. Atoms count as bonded within 1.22 times the sum of their covalent radii plus 0.1 Å, and hollows of different stacking aren't told apart. Wavenumbers are with the slab held still, so by the reduced mass the stretch of a bond to one of its atoms is too low, by up to about half where that atom is much the lighter. The layer is held still too, so the stretch of a heavy atom's bond to one of its light atoms can be several times too low. The layer's copies are spectators, and whatever the equation names is added to them. Every structure has that same count, which stay whole on the slab but are arranged anew, and its energy is taken against the layer alone, as its own search arranged it, which needn't be the lowest way. What is added can squeeze the spectators into the rest of a small cell, which can cost more than on a wide face at this coverage. Only a metal atom that is added, bare or in a complex, may bond to spectators, and not if one of its ligands is their like. Any other bond to one counts as another species, and so as another step. Whether such a layer would form, or last at a process's temperature, isn't tested here.", "the_layer_alone_in_rev-vdW-DF2": {"copies_by_their_bonds": {"Br to 1 Nb and 1 Si": 6, "Br to 1 Si": 3, "Br to 1 Nb and 2 Si": 1}, "it_rebuilds_the_face": "It moves atoms of the slab by up to about 1.2 Å."}, "known_errors": ["Against 9 binding energies of H, O and small molecules on Ru, Rh and Ir, derived from measurements, the mean absolute error was 0.33 eV (29% of the mean size) in rev-vdW-DF2, 0.49 (43%) in r²SCAN+rVV10, 0.33 (29%) in optB88-vdW and 0.29 (25%) in RPBE. In rev-vdW-DF2, all of them were too strong. RPBE's error is mostly that of NH₃ and two alkanes, which it binds too weakly or not at all. In rev-vdW-DF2, 7 differences between them of over 0.2 eV (0.61 on average) were 25% off, and 100% had the right sign. So rev-vdW-DF2 missed our pass mark (0.2 eV and 25%, with differences under 50% off and 85% right in sign). Trends between faces are barely tested. No measured case had a halogen, a precursor or a large ligand, or was on Mo or a compound.", "That check is of clean faces. Among spectators only two values were checked, water's binding among O on Ru and CO's barrier to burning among O on Rh (with 0.44 of a layer, against the measured 0.5), and the mean absolute error was 0.18 eV (20% of the mean size) in rev-vdW-DF2, 0.33 (37%) in r²SCAN+rVV10, 0.18 (21%) in optB88-vdW and 0.27 (30%) in RPBE. These are too few for a pass.", "A lower arrangement may exist. A fragment that is no step's reactant has seldom had such a start.", "Of 161 random states and tops on covered faces, a search twice as long from another seed found one lower by over 0.1 eV for 29 (18%), by 1.12 eV at most, and only a higher one for 25. It found one for 1 of the 2 that had none.", "In 14 random cases with no spin in the narrower cells, VASP's r²SCAN+rVV10 gave the saddles' heights over their two ends within 0.008 eV of this program's on average (1.0% of their mean size), and 0.04 eV at worst."], "search": "The learned potential PET-MAD relaxed 118 starts, and then 64 changes to the lowest. Some were set aside, as it broke up (19 starts); it bonded to a spectator (5 starts); a spectator rose out of contact with the slab (3 starts). Another learned potential relaxed the lowest again. DFT relaxed 5 of the proposed structures.", "reaction": "HBr(g) → HBr*", "its_energy_eV": {"covered": {"rev-vdW-DF2": -0.27, "r²SCAN+rVV10": -0.28, "optB88-vdW": -0.32, "RPBE": 0.04, "range": "0.36 eV, 158% of their mean size (0.05 eV without RPBE)", "signs": "differ, but only by RPBE's"}, "clean": {"rev-vdW-DF2": -0.26, "r²SCAN+rVV10": -0.28, "optB88-vdW": -0.3, "RPBE": 0.04}}, "rise_from_the_clean_face_eV": {"rev-vdW-DF2": 0.0, "r²SCAN+rVV10": 0.0, "optB88-vdW": -0.02, "RPBE": 0.0, "range": "0.02 eV, of values near zero (0.02 eV without RPBE)", "signs": "too near zero to tell"}, "in_rev-vdW-DF2": {"bonded": "it lies clear of the slab", "bonded_on_the_clean_face": "no bond to the slab", "bonds_to_the_slab_Å": "none, and the nearest contact is 4.02 Å", "own_bonds_Å": {"Br1–H2": 1.45}, "bader_charge_e": -0.03, "bader_charges_e": {"Br1": -0.19, "H2": 0.15}, "work_function_eV": {"the_layer_alone": 4.99, "with_it": 5.15}, "wavenumbers_cm-1": "24 33 45 292 335 2276", "to_the_nearest_spectators_Å": ["H2–Br(l) 2.43", "Br1–Br(l) 3.77", "Br1–Br(l) 3.87"], "structure_Å": "Br1 0.00 0.00 3.76; H2 -1.19 0.46 3.06; Br(l) -3.26 1.26 2.09; Br(l) 2.35 1.08 1.01; Br(l) -1.15 -2.44 0.98"}, "notes_on_the_results": {"doubts": ["HBr*, with the layer, moves an atom of the slab by about 1.21 Å, so it doesn't simply lie on the face as that was cut."]}, "run_times": ["a search for a fragment's layers with the learned potential PET-MAD (109 atoms): 3,248 s on 16 vCPUs (AMD EPYC).", "anneals by molecular dynamics, and relaxations with a learned potential, and not DFT (97 atoms): 101 s on one shared H100.", "relaxations with a learned potential, and not DFT, 2 runs (97 to 99 atoms): 2 s each on one shared H100.", "rev-vdW-DF2 relaxation of a slab in our DFT code, 10 runs (97 to 99 atoms): 52 to 191 s each on 16 vCPUs (AMD EPYC, Intel Xeon).", "rev-vdW-DF2 single point on a slab in our DFT code, with a search for lower electronic states, 3 runs (97 to 99 atoms): 35 to 572 s each on 16 vCPUs (AMD EPYC, Intel Xeon).", "a search for a fragment's poses with the learned potential PET-MAD (89 atoms): 99 s on 16 vCPUs (AMD EPYC).", "a search for a fragment's poses among spectators with the learned potential PET-MAD (99 atoms): 450 s on 16 vCPUs (AMD EPYC).", "r²SCAN+rVV10 single point on a slab in our DFT code, with a search for lower electronic states, 2 runs (97 to 99 atoms): 108 to 182 s each on 16 vCPUs (AMD EPYC).", "optB88-vdW single point on a slab in our DFT code, with a search for lower electronic states, 2 runs (97 to 99 atoms): 45 to 50 s each on 16 vCPUs (AMD EPYC).", "RPBE single point on a slab in our DFT code, with a search for lower electronic states, 2 runs (97 to 99 atoms): 42 to 51 s each on 16 vCPUs (AMD EPYC).", "rev-vdW-DF2 force constants of an adsorbate by finite differences in our DFT code (99 atoms): 163 s on 16 vCPUs (AMD EPYC)."]}